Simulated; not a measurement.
{"formula": "Sr5Co3F19", "space_group": "Cc", "property": "magnetic ground state among collinear orders", "method": {"name": "r²SCAN+U (U = 2.3 eV on Co)", "program": "dft", "known_error": "On oxides and halides with a U in our tests, it told rightly whether a magnet has a net moment or is an antiferromagnet in 158 of 184, missed measured ordered moments by 0.3 μB on average, and gave an order to 10 of 11 that really have none. Its competing phases and elements may have used any of our builds. Put on one zero, their energies agreed within 0.13 meV per atom in nine of ten, but about one magnetic run in fifty ended in another state."}, "notes": ["The moments are spins alone, and a site's is that within a sphere whose radius is about 0.4 of its atom's shortest bond.", "A label such as Co3 counts that element's sites, in the structure's order.", "In our tests on five chlorides and bromides, the gap in r²SCAN with a U was up to 1.5 eV too narrow. We have tested no fluoride, whose gap may be several eV too narrow.", "With a U, an order of the d orbitals can distort a crystal far more than it really does."], "caution": "Some of these results are doubtful; see the notes after them.", "values": {"magnetic_order": "antiferromagnetic", "kind_of_order_is_decided_in_this_method": true, "net_moment_μB_per_formula_unit": 0.0, "site_moments_μB": {"Co3": [3.09, -3.09], "Co1": [3.09, -3.09], "Co2": [3.14, -3.14], "F3": [0.12, -0.12], "F16": [0.09, -0.09], "F8": [0.09, -0.09], "F10": [0.16, -0.16], "F5": [0.1, -0.1], "F18": [0.15, -0.15], "F1": [0.16, -0.16], "F13": [0.09, -0.09], "F6": [0.09, -0.09], "F17": [0.08, -0.08], "F9": [0.09, -0.09], "F7": [0.08, -0.08], "F15": [0.13, -0.13], "F2": [0.08, -0.08], "F11": [0.09, -0.09], "F12": [0.13, -0.13]}, "list_of_orders": [{"order": "the ground state's order (spins opposed in all of the Co3–Co3 pairs at 3.63 Å, none of the Co1–Co2 pairs at 4.89 Å, half of the Co1–Co3 pairs at 5.41 Å and none of the Co2–Co3 pairs at 5.43 Å)", "energy_meV_per_magnetic_atom": -9.0}, {"order": "spins opposed in all of the Co3–Co3 pairs at 3.63 Å, none of the Co1–Co2 pairs at 4.89 Å, half of the Co1–Co3 pairs at 5.41 Å and all of the Co2–Co3 pairs at 5.43 Å", "energy_meV_per_magnetic_atom": -8.9}, {"order": "spins opposed in all of the Co3–Co3 pairs at 3.63 Å, all of the Co1–Co2 pairs at 4.89 Å, all of the Co1–Co3 pairs at 5.41 Å and all of the Co2–Co3 pairs at 5.43 Å", "energy_meV_per_magnetic_atom": -8.9}, {"order": "parallel spins", "energy_meV_per_magnetic_atom": 0}]}, "structure": {"cell": {"a": 15.747, "b": 14.114, "c": 7.254, "beta": 114.86}, "sites": [["Sr", "4a", 0, 0.027, 0], ["Sr", "4a", 0.0549, 0.2664, 0.7267], ["Sr", "4a", 0.2158, 0.4339, 0.4056], ["Sr", "4a", 0.2552, 0.0653, 0.9484], ["Sr", "4a", 0.4106, 0.2216, 0.5871], ["Co", "4a", 0.1521, 0.1721, 0.3419], ["Co", "4a", 0.3223, 0.3364, 0.0079], ["Co", "4a", 0.4815, 0.0017, 0.4823], ["F", "4a", 0.0325, 0.3845, 0.9634], ["F", "4a", 0.0551, 0.205, 0.0706], ["F", "4a", 0.0578, 0.0968, 0.3547], ["F", "4a", 0.0888, 0.0962, 0.7743], ["F", "4a", 0.1024, 0.4498, 0.6381], ["F", "4a", 0.1043, 0.279, 0.4402], ["F", "4a", 0.176, 0.0658, 0.1951], ["F", "4a", 0.2298, 0.2388, 0.888], ["F", "4a", 0.2309, 0.4035, 0.0758], ["F", "4a", 0.2427, 0.2524, 0.3433], ["F", "4a", 0.2479, 0.1114, 0.5871], ["F", "4a", 0.2817, 0.4184, 0.7822], ["F", "4a", 0.3578, 0.0561, 0.3429], ["F", "4a", 0.3737, 0.383, 0.5134], ["F", "4a", 0.3884, 0.2552, 0.2272], ["F", "4a", 0.4081, 0.4366, 0.1458], ["F", "4a", 0.4131, 0.2867, 0.9069], ["F", "4a", 0.4251, 0.1057, 0.0208], ["F", "4a", 0.4803, 0.0561, 0.736]], "relaxed_in": "r²SCAN+U (U = 2.3 eV on Co)", "starting_structure": "a calculated one from the Materials Cloud three-dimensional crystals database, as copied in the data set Massive Atomic Diversity"}, "ground_state": {"method": "r²SCAN+U", "program": "dft", "energy_above_hull_meV_per_atom": 0}, "notes_on_the_results": {"notes": ["By their coarse meshes of k-points, the list's energies can be several meV off.", "The crystal's relaxation began in space group I4/m with 54 atoms in the primitive cell, and didn't keep that symmetry.", "Spins are opposed in all of the Co3–Co3 pairs at 3.63 Å and in none of the Co1–Co2 pairs at 4.89 Å. The spins form (001) layers 1.0 to 2.3 Å apart, two up and two down.", "This is the lowest state found from 30 collinear starts. The list's distances and energies, per Co, are from rougher runs with fewer k-points, on one structure close to the final one. With the two compared states relaxed and with the full k-points, this state lies 8.5 meV per Co below parallel spins. The list leaves out further states.", "Parallel spins end 8.8 meV per Co lower from a later start than from their first one, which may come from another structure, other moments or another filling of the orbitals.", "The electrons with a U may settle in several states, and this is the lowest that a search found in this cell. The orbitals with a U have less symmetry than the starting structure, and the atoms were free to follow. A run that starts from free atoms' orbitals, with high parallel spins, ends instead in another insulating state. Before DFT's relaxation, which may have begun from a structure that a learned potential had relaxed, that lies 32 meV per atom above the lowest state that a search of the orbitals finds."]}}